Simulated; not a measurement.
{"formula": "Ba5Sn2As6", "space_group": "Pbam", "property": "refractive index and optical absorption", "method": {"name": "r²SCAN+rVV10 by independent particles, moved to HSE06's gap, without excitons, local fields, phonons or spin–orbit coupling", "program": "dft", "known_error": "In our tests on 54 crystals with direct gaps over 1.2 eV, it missed the refractive index measured below the gap by 3% on average, while Abbe numbers were about a quarter too high, and absorption near the edge was often only half the measured."}, "caution": "Some of these results are doubtful; see the notes after them.", "structure": {"cell": {"a": 13.071, "b": 14.835, "c": 4.365}, "sites": [["Ba", "2a", 0, 0, 0], ["Ba", "4g", 0.1202, 0.2398, 0], ["Ba", "4g", 0.1261, 0.5694, 0], ["Sn", "4h", 0.2178, 0.8986, 0.5], ["As", "4g", 0.1392, 0.8102, 0], ["As", "4h", 0.0821, 0.3978, 0.5], ["As", "4h", 0.1744, 0.0722, 0.5]], "relaxed_in": "r²SCAN+rVV10", "starting_structure": "a guess, made by putting other elements into another crystal's structure, and relaxing or resizing it with learned potentials"}, "values": {"refractive_index_at_long_wavelengths": 3.24, "electronic_permittivity": 10.5, "refractive_index_at_589_nm": 3.53, "refractive_index_at_589_nm_by_polarisation": {"along a": 3.58, "along b": 3.64, "along c": 3.36}, "birefringence_at_long_wavelengths": 0.066, "birefringence_at_589_nm": 0.276, "abbe_number": null, "onset_of_direct_absorption_at_1_per_μm_eV": 0.8, "onset_above_band_gap_eV": 0.28, "onset_of_direct_absorption_at_10_per_μm_eV": 1.84, "direct_absorption_at_589_nm_per_μm": 14, "efficiency_of_an_ideal_solar_cell_0.5_μm_thick_by_direct_absorption_percent": 13.5}, "ground_state": {"method": "r²SCAN+rVV10", "program": "dft", "energy_above_hull_meV_per_atom": 0, "magnetic_order": "none"}, "notes_on_the_results": {"notes": ["Every transition is moved up by 0.29 eV, which makes the least direct gap 0.53 eV, as in HSE06. That is also its band gap.", "The transition across r²SCAN+rVV10's least direct gap, at Γ, is weak: its Kane energy 2|p|²/m is 0.16 eV, as a mean over polarisations (0.00 along a, 0.00 along b and 0.48 along c). The first transition at that point whose mean Kane energy is 1 eV or more lies 0.89 eV higher.", "The polarisations' onsets lie close together: their spread, from where one reaches 1 per μm to where all do, is 0.06 eV.", "Up to 8 eV, the mean ε₂, smoothed by 0.1 eV, has a peak of 11 at 3.2 eV.", "Light of 589 nm lies above the direct gap, so the index there is the real part of a complex one, which we haven't tested and which can change fast with the wavelength. The mean index rises by 0.1327 from 656 to 486 nm, for an Abbe number of 19.1, which doesn't count, since the crystal absorbs at or near those wavelengths.", "Sunlight (AM1.5G) offers 66.0 mA/cm² above the band gap of 0.53 eV, of which a film 500 nm thick on a mirror, with no reflection at its front, absorbs 56.0. With only the radiative loss of a perfect absorber with that gap, a film's efficiency would be 13.5%. That is as uncertain as the absorption near the edge.", "The shift exceeds the gap that it corrects, so the strength of the absorption near the edge is uncertain.", "Spin–orbit coupling, which is left out, narrows the least direct gap by 0.06 eV, and may move the onsets by as much.", "The onsets share the error of HSE06's gap. In our tests on 27 semiconductors to which it gave under 1 eV, HSE06 missed the measured gap by 0.2 eV on average.", "The remaining notes are on the crystal's structure and ground state.", "The ground state's band edges weren't searched for again with spin–orbit coupling, so its gap with that may be too wide.", "In r²SCAN+rVV10, a gap as narrow as this crystal's is often half the real one, or less."]}, "run_times": {"this_property": ["HSE06 single point with band energies, 2 runs (26 atoms, 10 k-points): 54 s (bands at 5 k-points) and 69 s (bands at 7 k-points) on 32 vCPUs (Intel Xeon).", "r²SCAN+rVV10 single point with independent-particle optics (26 atoms, 40 k-points, 20-point k-mesh for the optics, 364 bands, k·p interpolation between the k-points): 1.9 min on 16 vCPUs (Intel Xeon).", "r²SCAN+rVV10 single point with independent-particle optics (26 atoms, 40 k-points, 1 k-point for the optics, 85 empty bands): 67 s on 16 vCPUs (Intel Xeon).", "Together these used 1.9 vCPU-hours."]}}